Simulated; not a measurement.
{"property": "energy of a planar fault", "host": "Hf", "host_structure": "hcp", "fault": "I2 stacking fault on (0 0 0 1)", "condition": "−3% of normal strain", "series": ["The I2 stacking fault on (0 0 0 1) in hcp Hf, by normal strain"], "definition": "The energy is the excess over the perfect crystal, for each unit of the fault's area. The strain lies along the normal, with the plane's lattice held. Every functional's energy is at r²SCAN's constant normal stress, and counts the work done against that, which is most of the strain's effect, so their agreement on it says little.", "method": "r²SCAN, with plane waves and PAW, in a periodic cell of 10 atoms with no vacuum, and one fault in its 25 Å. The stacking defines the structure, so none was searched for. The atoms and the cell relaxed along the normal, keeping the threefold symmetry. The plane waves faded out smoothly about a cutoff of 330 eV, with Gaussian smearing of 0.2 eV, and energies are taken to zero width. It was relaxed on 19×19×3 (generalised) k-points, and its energy is on 35×35×5 (generalised). The DFT code's search for lower electronic states ran on each final structure, and included magnetic ones. PBEsol, RPBE and LDA repeated it as single points on r²SCAN's structures, at 300, 300 and 300 eV. The structures were scaled by 0.989 for PBEsol, 1.012 for RPBE and 0.977 for LDA, which brings the pure host to that functional's own volume. There is no spin–orbit coupling, and no vibration or temperature. Neighbours are listed out to 3.81 Å, or to 1.22 times the nearest one's distance if that is more.", "known_errors": "Against measured intrinsic faults in eight fcc metals, three of them from compilations, the median error was 7% (11 mJ/m²) in r²SCAN, 9% in PBEsol and 21% in RPBE. Other stackings weren't checked, nor any hcp metal but Co. Cells half as long again moved 14 faults' energies by 1.2 mJ/m² (0.5%) on average, and at most by 9 (2.5%). A metal's expansion is an estimate, corrected by the finer mesh's stress and a guessed stiffness, and can differ by 0.05 Å from its relaxed structure's. The effect of strain or of carriers hasn't been checked against measurements.", "fault_energy_mJ_per_m2": {"r2SCAN": 411, "PBEsol": 370, "RPBE": 351, "LDA": 364}, "agreement": "The methods agree on the sign. They span 60, or 16% of their mean size.", "at_the_fault_r2SCAN": {"energy_for_each_cell_of_the_plane_meV": 227.3, "area_of_that_cell_ang2": 8.86, "on_the_coarser_mesh_mJ_per_m2": 411, "expansion_along_the_normal_ang": 0.1, "layers_by_cubic_or_hexagonal_stacking": "hhhhcchhhh", "nearest_inequivalent_atoms": [{"element": "Hf", "height_ang": -3.71, "stacking": "hexagonal", "neighbours_ang": "3 Hf at 3.072, 3 Hf at 3.083, 6 Hf at 3.199"}, {"element": "Hf", "height_ang": -1.24, "stacking": "cubic", "neighbours_ang": "3 Hf at 3.083, 3 Hf at 3.100, 6 Hf at 3.199"}]}, "perfect_crystal_r2SCAN": {"space_group": "P6_3/mmc (194)", "unstrained_cell_to_which_the_indices_refer": {"a_ang": 3.198, "b_ang": 3.198, "c_ang": 5.047, "alpha": 90.0, "beta": 90.0, "gamma": 120.0}, "bulk_modulus_at_fixed_shape_and_sites_GPa": 110, "stress_xx_yy_zz_GPa_tension_positive": [-2.1, -2.1, -6.6], "atoms": [{"element": "Hf", "neighbours_ang": "6 Hf at 3.066, 6 Hf at 3.199"}]}, "structure_r2SCAN": {"space_group": "R-3m (166)", "cell_ang": [[3.199, 0.0, 0.0], [1.599, 2.77, 0.0], [-1.599, -0.923, 24.574]], "atoms_ang": ["Hf 0.000 0.000 -0.048", "Hf 3.199 1.847 2.402", "Hf 0.000 0.000 4.846", "Hf 3.199 1.847 7.302", "Hf 0.000 0.000 9.770", "Hf 1.599 0.923 12.260", "Hf 3.199 1.847 14.728", "Hf 1.599 0.923 17.184", "Hf 3.199 1.847 19.628", "Hf 1.599 0.923 22.079"]}, "run_times": ["r²SCAN relaxation of the perfect crystal, in the DFT code (2 atoms): 20 s on 8 vCPUs (AMD EPYC).", "r²SCAN relaxation of a fault, with single points of it and of the perfect crystal, in the DFT code (10 atoms): 429 s on 16 vCPUs (AMD EPYC 9755).", "PBEsol search for the perfect crystal's volume, in the DFT code (2 atoms): 12 s on 8 vCPUs (Intel Xeon).", "PBEsol single points on r²SCAN's structures, in the DFT code (10 atoms): 140 s on 16 vCPUs (Intel Xeon 6975P-C).", "RPBE search for the perfect crystal's volume, in the DFT code (2 atoms): 15 s on 8 vCPUs (Intel Xeon).", "RPBE single points on r²SCAN's structures, in the DFT code (10 atoms): 57 s on 16 vCPUs (AMD EPYC 9R45).", "LDA search for the perfect crystal's volume, in the DFT code (2 atoms): 11 s on 8 vCPUs (Intel Xeon).", "LDA single points on r²SCAN's structures, in the DFT code (10 atoms): 104 s on 16 vCPUs (AMD EPYC 9755)."]}